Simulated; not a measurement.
{"formula": "Ca(OH)2", "space_group": "P2_1/c", "property": "orbital make-up of the electronic states", "method": {"name": "r²SCAN, with Löwdin's projections of the states", "program": "our DFT code", "known_error": "In our tests on 61 crystals, our DFT code and VASP agreed within 0.05 eV on a centre and 1 point on a share nine times in ten, but another choice of orbitals often changes a share by 10 to 60% of itself, and typically moves a centre by 0.1 eV, or by 0.3 for an early metal's d and 0.7 for a metal's p."}, "notes": ["Our DFT code projects the states on free atoms' orbitals, made orthogonal by Löwdin's method, and our own script averages over energy, so counts and shares are approximate.", "A shell's centre is the mean energy of the middle 80% of its filled states, over all its element's atoms, and its marks are the means around their 10% and 90% points. Its count includes its share of the bonds, so a formally empty shell has one too.", "What a shell has below the lowest energy that is counted, as in the 2s bands of N, O and F, is left out, so its count can be short.", "Energies are from the valence-band top, and states are counted down to −12 eV. A shell may have gaps between its marks, so its centre is a mean and needn't be a level. Weight in a distant band can pull a mark far out, and the centre too.", "The shares of the highest filled and the lowest empty state are means over any states that are degenerate with them. Those within 0.3 eV can differ, since a flatter band nearby can outweigh that state.", "The empty d shell of Ca is projected on for the shares, and not for the counts.", "The d shell of Ca is wide enough to take in part of the neighbours' states, so its weight in the filled states can be too high.", "The remaining notes are on the crystal's structure and ground state.", "A real form can lie above another if it is made at high pressure or temperature. DFT can also misrank two forms, as r²SCAN puts rutile above anatase, and hcp Co above bcc.", "The gap in r²SCAN is typically 20 to 30% too narrow, by our tests."], "caution": "Some of these results are doubtful; see the notes after them.", "structure": {"cell": {"a": 5.416, "b": 6.056, "c": 5.969, "beta": 104.41}, "sites": [["Ca", "4e", 0.1873, 0.0701, 0.3122], ["O", "4e", 0.0928, 0.739, 0.5051], ["O", "4e", 0.4267, 0.1224, 0.7213], ["H", "4e", 0.2747, 0.723, 0.5767], ["H", "4e", 0.3677, 0.5002, 0.2976]], "relaxed_in": "r²SCAN", "starting_structure": "a calculated one from the Materials Project"}, "values": {"filled_shells": {"O 2p": {"electrons_per_atom": 5.2, "centre_eV": -1.84, "lower_mark_eV": -4.9, "upper_mark_eV": -0.4}, "H 1s": {"electrons_per_atom": 0.3, "centre_eV": -4.76, "lower_mark_eV": -5.5, "upper_mark_eV": -3.9}}, "shares_within_0.3_eV_of_the_valence_band_top_percent": {"O 2p": 95, "Ca 3d": 3, "the rest": 2}, "shares_within_0.3_eV_of_the_conduction_band_bottom_percent": {"H 1s": 19, "O 2p": 7, "Ca 3d": 2, "the rest": 72}, "shares_of_the_highest_filled_state_percent": {"O 2p": 96, "Ca 3d": 3, "the rest": 1}, "shares_of_the_lowest_empty_state_percent": {"H 1s": 18, "O 2p": 5, "Ca 3d": 2, "the rest": 76}}, "ground_state": {"method": "r²SCAN", "program": "our DFT code", "energy_above_hull_meV_per_atom": 20, "magnetic_order": "none"}, "notes_on_the_results": {"notes": ["The rest of the states lies in shells that aren't named, such as most elements' outer s, or in no orbital, as between the atoms. At the conduction-band bottom it is so large that the named shells are a poor description. Most metals' empty p shells aren't projected on, so their neighbours' counts and shares take in part of that weight.", "The remaining notes are on the crystal's structure and ground state.", "The crystal lies 20 meV per atom above another structure of this formula, a measured one (COD 1001769) in space group P-3m1."]}, "run_times": {"this_property": ["Our DFT code, r²SCAN single point with density of states, 2 runs (20 atoms, 100 k-points, 990-point k-mesh for the density of states): 22 to 23 s each on 16 vCPUs (AMD EPYC).", "Of these, the runs added for the analysis of the shells (methods run: r²SCAN) used 5.9 vCPU-minutes.", "Of these, the runs added for the analysis of the band edges (methods run: r²SCAN) used 6.1 vCPU-minutes.", "A calculation may also rest on runs that weren't added for it."]}}